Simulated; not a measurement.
{"formula": "DyFe2SiC", "space_group": "Cmcm", "property": "relaxed structure and formation energy", "method": {"name": "r²SCAN", "program": "our DFT code", "known_error": "On magnetic metals in our tests, it missed measured formation enthalpies by 0.08 eV per atom and volumes by 2% on average. Its competing phases and elements may have used any of our builds. Put on one zero, their energies agreed within 0.13 meV per atom in nine of ten, but about one magnetic run in fifty ended in another state."}, "notes": ["A learned potential took the relaxation's first steps, and DFT finished it. No distortion of lower symmetry was looked for, except any that an order of spins or orbitals brings, so the crystal may be unstable against one.", "The hull is built from a list of measured and predicted phases of these elements, in the same method. Most of those were relaxed by a learned potential and then loosely by DFT, which in a few left the potential's cell as it was.", "The states at the Fermi level are averaged over about 0.1 eV.", "Our list of phases has no other structure of this formula, so none was compared.", "Dy is calculated as trivalent, with its 4f electrons held in the core, so their moment and levels are left out. Its PAW file is pslibrary's, regenerated with an added f projector that was set by agreement with VASP.", "Holding 4f in the core leaves false steps in formation energy from one lanthanide to the next. The energy above the hull mostly cancels these steps. r²SCAN puts the magnetic metals Cr, Fe and Co too low in energy beside many of their compounds, so one that has been made can seem unstable, most of all where that element is among its competing phases. In our tests, the formation energies of CoSb, Co₂P, Zr₂Co, HfCo₂, FeGe, FeSi and Cr₃Si lay about 0.1 to 0.2 eV per atom above measured ones, but those of Pt's alloys with Cr or Fe (CrPt₃, FePt, FePt₃ and Fe₃Pt) lay about as far below. A frozen 4f shell overstates the lanthanides' contraction.", "r²SCAN can give a metal moments that are too large, or that the real one lacks, and can choose the wrong order."], "structure": {"cell": {"a": 3.596, "b": 10.654, "c": 7.045}, "sites": [["Dy", "4c", 0, 0.4579, 0.25], ["Fe", "8f", 0, 0.1665, 0.0549], ["Si", "4c", 0, 0.7333, 0.25], ["C", "4a", 0, 0, 0]], "relaxed_in": "r²SCAN", "before_relaxation": {"source": "a calculated one from the Materials Project", "space_group": "Cmcm", "cell": {"a": 3.75, "b": 10.407, "c": 6.741}, "sites": [["Dy", "4c", 0, 0.45, 0.25], ["Fe", "8f", 0, 0.1659, 0.0624], ["Si", "4c", 0, 0.7301, 0.25], ["C", "4a", 0, 0, 0]]}}, "values": {"formation_energy_eV_per_atom": -0.464, "energy_above_hull_meV_per_atom": 0, "band_gap_eV": 0.0, "states_at_fermi_level_per_eV_per_atom": 0.35, "unenhanced_sommerfeld_coefficient_mJ_per_K2_per_mol_of_atoms": 0.82, "density_g_per_cm3": 7.73, "volume_Å3_per_atom": 13.5, "magnetic_order_without_4f_moments": "antiferromagnetic", "kind_of_order_is_decided_in_this_method": true, "net_moment_without_4f_moments_μB_per_formula_unit": 0.0, "dimensions_of_bonding": 3, "is_polar": false, "nearest_neighbours_Å": {"Fe–C": 1.82, "Fe–Si": 2.37, "Dy–C": 2.56}, "neighbours": {"Dy": "4 C at 2.56 Å, 3 Si (1 at 2.93 and 2 at 2.99 Å), 10 Fe (4 at 3.10, 4 at 3.17 and 2 at 3.40 Å) and 4 Dy (2 at 3.60 and 2 at 3.64 Å)", "Fe": "1 C at 1.82 Å, 3 Si (2 at 2.37 and 1 at 2.40 Å), 3 Fe (2 at 2.65 and 1 at 2.75 Å) and 4 Dy (2 at 3.10 and 2 at 3.17 Å)", "Si": "6 Fe (4 at 2.37 and 2 at 2.40 Å) and 3 Dy (1 at 2.93 and 2 at 2.99 Å)", "C": "2 Fe at 1.82 Å (180° apart) and 4 Dy at 2.56 Å [CFe₂Dy₄ octahedron]"}, "shortest_distances_of_other_pairs_Å": {"Si–Si": 3.6}, "lowest_mixture_of_other_formulas": [{"formula": "Dy2Fe2Si2C", "space_group": "C2/m", "share_of_atoms": 0.607, "formation_energy_eV_per_atom": -0.63, "structure_is_from": "the Materials Project"}, {"formula": "Fe8Si", "space_group": "C2/m", "share_of_atoms": 0.24, "formation_energy_eV_per_atom": -0.115, "structure_is_from": "our own calculations"}, {"formula": "Dy2FeC4", "space_group": "Ibam", "share_of_atoms": 0.093, "formation_energy_eV_per_atom": -0.368, "structure_is_from": "the Materials Project"}, {"formula": "C", "share_of_atoms": 0.06}], "energy_above_that_mixture_meV_per_atom": -20}, "notes_on_the_results": {"notes": ["Through its 4 C, Dy shares edges with 4 Dy, and corners with 4 Dy (Dy–C–Dy 180°). That count leaves out Fe and Si.", "The formation energy is relative to hcp Dy (taken without spin, though weak 5d moments would lower that metal by about 20 meV per atom in r²SCAN with 4f frozen), ferromagnetic bcc Fe, diamond Si and graphite."]}, "run_times": {"relaxation_and_ground_state": ["The learned potential PET-OMat, first guess at the structure, which DFT may not use (10 atoms): 8 s on 4 vCPUs (AMD EPYC).", "Our DFT code, r²SCAN single point, 12 runs (10 atoms): from 11 s (80 k-points, spin-polarised) to 41 s (384 k-points, spin-polarised, light settings) on 4 vCPUs (AMD EPYC), summing to 5.0 min.", "Our DFT code, r²SCAN single point, 16 runs (spin-polarised): from 9 s (10 atoms, 300 k-points, light settings) to 24 s (20 atoms, 200 k-points, light settings) on 16 vCPUs (AMD EPYC), summing to 4.4 min.", "Our DFT code, r²SCAN relaxation, 10 runs (spin-polarised): from 11 s (10 atoms, 300 k-points, 2 steps) to 31 s (20 atoms, 144 k-points, 6 steps) on 16 vCPUs (AMD EPYC), summing to 3.8 min.", "Our DFT code, r²SCAN single point, 4 runs (spin-polarised, light settings): from 23 s to 3.5 min (both of those: 10 atoms, 384 k-points) on 16 vCPUs (AMD EPYC), summing to 6.3 min.", "Our DFT code, r²SCAN single point (10 atoms, 300 k-points, spin-polarised, light settings): 79 s on 4 vCPUs (AMD EPYC).", "Our DFT code, r²SCAN relaxation, 2 runs (10 atoms, 300 k-points, spin-polarised, 10 steps): 3.0 to 4.3 min each on 16 vCPUs (AMD EPYC).", "Our DFT code, r²SCAN single point with band energies (20 atoms, 336 k-points, bands at 168 k-points, spin-polarised): 40 s on 16 vCPUs (AMD EPYC).", "Together these used 6.4 vCPU-hours."]}}